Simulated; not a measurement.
{"formula": "C18H14N2O4S", "space_group": "P-1", "property": "effective masses", "method": {"name": "r²SCAN+rVV10 without spin–orbit coupling or phonons, as the bare bands' conductivity masses, averaged over each edge's carriers at 300 K", "program": "The DFT code and BoltzTraP2 26.3.1"}, "notes": ["A carrier's mass is the harmonic mean over directions.", "The distance to the next band is the least at one k-point, among the states within 0.1 eV of the edge.", "Values are capped at 50 mₑ. A heavier mass is only rough, and the interpolation's noise can make it far too light.", "Coordinates of k are in the reciprocal axes of the conventional cell.", "The remaining notes are on the crystal's structure and ground state.", "In a crystal of molecules, the gap in r²SCAN+rVV10 was typically 35 to 45% narrower than by G₀W₀ in our tests."], "values": {"electron_mass_mₑ": 3.2, "electron_masses_by_direction_mₑ": {"at 14° from c": 1.8, "at 18° from [1−10]": 3.0, "at 16° from [110]": 21}, "electron_density_of_states_mass_mₑ": 4.6, "effective_density_of_conduction_states_at_300_K_per_cm3": 2.5e+20, "conduction_bottom_at": "zone-boundary point k = (0, 0.5, −0.5)", "distance_to_the_next_conduction_band_eV": 0.0, "hole_mass_mₑ": 7.3, "hole_masses_by_direction_mₑ": {"along c": 2.8, "at 13° from a": 29, "normal to the ac plane": "over 50"}, "hole_density_of_states_mass_mₑ": 9.5, "effective_density_of_valence_states_at_300_K_per_cm3": 7.4e+20, "valence_top_at": "zone-boundary point k = (0.5, 0.5, 0)", "distance_to_the_next_valence_band_eV": 0.02}, "structure": {"cell": {"a": 6.557, "b": 7.599, "c": 16.491, "alpha": 88.02, "beta": 76.99, "gamma": 72.68}, "sites": [["C", "2i", 0.0083, 0.0644, 0.1979], ["C", "2i", 0.0047, 0.9358, 0.3341], ["C", "2i", 0.0866, 0.0239, 0.7353], ["C", "2i", 0.1017, 0.1489, 0.5921], ["C", "2i", 0.1054, 0.8824, 0.8717], ["C", "2i", 0.2001, 0.1069, 0.1998], ["C", "2i", 0.1945, 0.9818, 0.3362], ["C", "2i", 0.2482, 0.5578, 0.0927], ["C", "2i", 0.2724, 0.6159, 0.6397], ["C", "2i", 0.2922, 0.066, 0.2689], ["C", "2i", 0.2964, 0.4099, 0.4147], ["C", "2i", 0.3513, 0.6932, 0.5667], ["C", "2i", 0.3593, 0.495, 0.3419], ["C", "2i", 0.4064, 0.7808, 0.0389], ["C", "2i", 0.3753, 0.5139, 0.1514], ["C", "2i", 0.419, 0.5208, 0.6873], ["C", "2i", 0.4805, 0.385, 0.8452], ["C", "2i", 0.4621, 0.2507, 0.9041], ["H", "2i", 0.1074, 0.7558, 0.9751], ["H", "2i", 0.0983, 0.6329, 0.6599], ["H", "2i", 0.1266, 0.4148, 0.4389], ["H", "2i", 0.1333, 0.4824, 0.089], ["H", "2i", 0.2335, 0.0592, 0.7372], ["H", "2i", 0.2777, 0.1703, 0.1468], ["H", "2i", 0.2623, 0.9527, 0.3911], ["H", "2i", 0.241, 0.7662, 0.5282], ["H", "2i", 0.237, 0.5726, 0.3094], ["H", "2i", 0.3497, 0.2319, 0.5417], ["H", "2i", 0.4128, 0.8841, -0.0078], ["H", "2i", 0.353, 0.168, 0.9037], ["H", "2i", 0.3631, 0.4021, 0.1926], ["H", "2i", 0.4409, 0.0997, 0.2696], ["O", "2i", 0.0063, 0.7993, 0.9328], ["O", "2i", -0.0211, 0.8101, 0.4686], ["O", "2i", 0.2802, 0.9113, 0.8705], ["O", "2i", 0.2878, 0.1755, 0.5977], ["N", "2i", 0.2605, 0.6901, 0.0378], ["N", "2i", 0.437, 0.317, 0.4597], ["S", "2i", 0.3055, 0.4184, 0.776]], "relaxed_in": "r²SCAN+rVV10", "starting_structure": "a measured one from the Crystallography Open Database"}, "ground_state": {"method": "r²SCAN+rVV10", "program": "dft", "energy_above_hull_meV_per_atom": 212, "magnetic_order": "none"}, "notes_on_the_results": {"notes": ["Holes, whose edge lies at the zone-boundary point k = (0.5, 0.5, 0): 2.75 mₑ along c, 29.4 at 13° from a and 84 normal to the ac plane, with a harmonic mean of 7.33. Their density-of-states mass, with all bands and valleys, is 9.52 mₑ. At the edge's own wavevector, the next band lies 0.15 eV lower. Among the states within 0.1 eV of the edge, that vertical distance falls to about 0.02 eV.", "The remaining notes are on the crystal's structure and ground state.", "Its volume ends 9% smaller and its cell's b ends 7% shorter than in the measured structure from which it began. The calculation leaves out thermal and zero-point expansion."], "on_the_method": {"known_error": "We have no test on crystals of molecules or on bands as narrow as its electrons' and holes', whose masses depend strongly on the functional, and whose real carriers often hop as small polarons."}}, "run_times": {"this_property": ["r²SCAN+rVV10 single point with band energies, 7 runs (78 atoms, 18 k-points): from 10 s (bands at 1 k-point) to 2.2 min (bands at 320 k-points) on 16 vCPUs, summing to 6.4 min.", "BoltzTraP2, band interpolation and Boltzmann transport (78 atoms, 7 bands, 612 irreducible k-points): 23 s on 4 vCPUs (AMD EPYC).", "Together these used 1.7 vCPU-hours."]}}